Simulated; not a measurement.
{"formula": "LiNbAs2O7", "space_group": "P1", "property": "point defect", "of": {"defect": "F on O's site", "site": ["O", "1a", 0.6309, 0.4143, 0.732]}, "method": {"name": "r²SCAN supercell at one k-point, searched from several starting structures in PBEsol, corrected for its size, and set against HSE06's band edges", "program": "VASP 6.6.1, with our DFT code for the band edges and the permittivity, and pydefect 0.10.1 for the correction"}, "notes": ["Only the nearest neighbours are listed, so longer bonds may be left out.", "The remaining notes are on the crystal's structure and ground state.", "In a wide-gap oxide of Ti, V, Nb, Ta, Mo or W, the gap in r²SCAN is typically 0 to 15% below the measured edge of absorption, by our tests."], "caution": "Some of these results are doubtful; see the notes after them.", "structure": {"cell": {"a": 5.055, "b": 5.184, "c": 6.157, "alpha": 109.6, "beta": 100.72, "gamma": 98.46}, "sites": [["Li", "1a", 0, 0, 0], ["Nb", "1a", 0.6222, 0.1454, 0.419], ["As", "1a", 0.1133, 0.7412, 0.5537], ["As", "1a", 0.466, 0.5383, 0.96], ["O", "1a", 0.2137, 0.705, 0.8228], ["O", "1a", 0.3211, 0.1767, 0.2532], ["O", "1a", 0.3975, 0.8043, 0.4601], ["O", "1a", 0.6309, 0.4143, 0.732], ["O", "1a", 0.7106, 0.8586, 0.133], ["O", "1a", 0.8906, 0.4387, 0.3637], ["O", "1a", 0.9639, 0.0148, 0.636]], "relaxed_in": "r²SCAN", "starting_structure": "a calculated one from the Alexandria database"}, "values": {"stable_charges": null, "transition_levels": null, "formation_energy_with_fermi_level_at_valence_band_top_eV": null, "formation_energy_with_fermi_level_in_mid_gap_eV": null}, "ground_state": {"method": "r²SCAN", "program": "our DFT code", "energy_above_hull_meV_per_atom": 50, "magnetic_order": "none"}, "notes_on_the_results": {"notes": ["Charges from +1 to −3 were calculated, in a supercell of 66 atoms whose images lie 10.1 Å apart. There, at one mean-value k-point, away from Γ, VASP relaxed 20 defect structures with PBEsol, and then, with r²SCAN, the best at each charge that the defect held. A relaxation stops, often at its first step in the second functional, once it is predicted to gain under 4 meV more in the first or 8 meV in the second, and that gain is counted. One that runs out of steps may have up to 50 meV left. The size correction (after Kumagai and Oba) uses a static permittivity of 9.3 to 15.9 by axis. Of three sites it is on the one that is lowest at a charge of +1, by 0.31 and 0.37 eV in PBEsol. Its other charges were started only there, and on another site its levels may differ. Of the seven sites that O has, only three were calculated.", "The band edges are HSE06's, by our DFT code, 4.3 eV apart. Aligned by the mean electrostatic potential, HSE06's valence-band top lies 0.52 eV below r²SCAN's, and its conduction-band bottom 0.46 eV above r²SCAN's, whose gap is 3.31 eV with the supercell's settings. Unless it is said below, a deep level stays put while those edges move, so its depth changes by that edge's shift.", "The defect's levels aren't settled, since at a charge of −1 and −3 the whole cell rearranged. Started from the same rearrangement, the perfect supercell gains nothing that matters in PBEsol, so the rearrangement is the defect's own, and reaches too far for this cell.", "The study goes on without counting those runs of the defect, so none of the numbers below is settled. That leaves no calculated state at a charge of −3, though one there may be stable. It may lie far lower, so any formation energy below may be far too high, and any charge beyond those that were calculated is a guess. As the Fermi level rises through the gap, the defect's charge goes from +1 to 0, then −1, then −2. (+1/0) lies 2.97 eV above the valence-band top and 1.32 eV below the conduction-band bottom: its electron traps itself on a single Nb (one with 1 F and 5 O neighbours). That comes from the closed shell's own orbital, counted from the band edge, which avoids the self-interaction that spreads such a carrier. This level moves with that edge, so HSE06's shift is no part of its depth. (0/−1) isn't settled: it comes out 3.61 eV above the valence-band top and 0.68 eV below the conduction-band bottom, but would move towards the trapped electron's level by as much as that one is too deep. The crossing (+1/−1) doesn't depend on that, and lies 3.29 eV above the valence-band top. (−1/−2) lies 3.90 eV above the valence-band top and 0.39 eV below the conduction-band bottom. A missing state could only deepen the donor level.", "At a charge of +1, it has 1 As at 1.93 Å and 1 Nb at 2.16 Å, where O had 1 As at 1.75 Å and 1 Nb at 1.95 Å. At a charge of −1, it has 1 Nb at 1.93 Å, where O had 1 As at 1.75 Å and 1 Nb at 1.95 Å (of which 1 As is now 2.65 Å away), and lies 0.4 Å off the site, and one O atom has moved 0.7 Å away from the defect's site. At a charge of −2, with one unpaired electron and 59% of the atoms' spin on one Nb, it has 1 Nb at 1.98 Å, where O had 1 As at 1.75 Å and 1 Nb at 1.95 Å (of which 1 As is now 2.69 Å away), and lies 0.5 Å off the site, and one O atom has moved 0.8 Å away from the defect's site. At a charge of 0 the defect has the trapped electron. 83% of its orbital is on one Nb. The Nb's 5 bonds to O, of 1.75 to 2.28 Å, lengthen by between 0.00 and 0.11 Å, and its bond to F, of 2.16 Å, lengthens by 0.03 Å.", "Formation energy, not settled: 0.98 eV with the Fermi level in mid-gap (−1.16 eV at the valence-band top and 0.73 eV at the conduction-band bottom), under the conditions of growth that favour the defect most, with chemical potentials, counted from the elements at 0 K, of −3.04 eV for F and −1.45 eV for O, in equilibrium with solid As₂O₃ from the Materials Project, solid Li₃AsO₄ from the Materials Project, solid NbO(AsO₄) from OQMD, solid Nb₉O₂₁(AsO₄) from the Materials Project and solid LiF from the Materials Project. Where the energy is below zero, the defect would form until it had moved the Fermi level. These energies put the crystal 50 meV per atom above its competing phases of other formulas, so it is taken as level with them, which narrows the chemical potentials' range or fixes them.", "At a charge of 0 the defect can capture a hole from the valence-band top, which frees 2.97 eV. Its luminescence isn't settled, since its levels aren't, so these numbers are only for information. The atoms then move, by 2.7 amu^½ Å in mass-weighted distance, and give 1.00 eV to phonons, so the emission peaks at 1.96 eV. Of that relaxation, 0.38 eV is the correction for the cell's size, mostly for the ions' polarisation beyond it. The motion and its forces are only those within the cell. By the forces that set off that motion, the phonons' mean energy is 77 meV, and so the Huang–Rhys factor is 13. That makes the band 0.65 eV wide at half its height in the cold, and 0.69 eV at 300 K. The two states' parabolas cross 0.96 eV up, which is the classical barrier to capture without light. Any error in HSE06's gap passes into these energies.", "At a charge of −1 and −3 at least one starting structure didn't settle, or rearranged the whole cell, and is left out.", "These further numbers aren't settled. States at a charge of −1 and −3 aren't counted, since the whole cell rearranged. If they are counted, then by r²SCAN's own states, at +1, 0, −1, −2 and −3, without the trapped one, (+1/−1) lies 1.55 eV below the conduction-band bottom, and (−1/−3) lies 1.36 eV below the conduction-band bottom."], "on_the_method": {"known_error": "Twenty donors' levels were 0.15 eV from measured ones on average, but the seven deeper than 0.1 eV were 0.4 off and the worst 1.4; formation energies were 0.5 eV off for Schottky and Frenkel pairs, nearly all in halides, and a like calculation of neutral oxygen vacancies was 0.8 eV off."}}, "run_times": {"this_property": ["Our DFT code, r²SCAN single point (11 atoms, 80 k-points): 26 s on 4 vCPUs (Intel Xeon).", "Our DFT code, HSE06 single point with band energies (11 atoms, 45 k-points, bands at 3 k-points): 55 s on 16 vCPUs (Intel Xeon).", "Our DFT code, r²SCAN single point with band energies (11 atoms, 140 k-points, bands at 4 k-points): 39 s on 4 vCPUs (Intel Xeon).", "Our DFT code, r²SCAN DFPT Γ-point phonons, permittivity and Born charges with their ground state (11 atoms, 80 k-points, further k-points of its own for the field's response): 47 s on 16 vCPUs (Intel Xeon).", "pydefect, finite-size charge corrections, 34 runs: 2 to 4 s each on 4 vCPUs, summing to 81 s.", "Its runs, timed or not, include those on the perfect crystal, and any on an element, but not those behind its hull of competing phases."]}}